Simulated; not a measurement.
{"formula": "Ra2CaPuO6", "space_group": "C2/m", "property": "refractive index and optical absorption", "method": {"name": "r²SCAN by independent particles, moved to HSE06's gap, without excitons, local fields, phonons or spin–orbit coupling", "program": "dft", "known_error": "We have no test on magnets, and in our tests on 54 other crystals with direct gaps over 1.2 eV, it missed the refractive index measured below the gap by 3% on average."}, "notes": ["Spin–orbit coupling, which is left out, splits a partly filled f shell, and may change the gap and this spectrum markedly.", "The onsets share the error of HSE06's gap. We have no test on such magnets, and in our tests on four magnetic dioxides of actinides HSE06 missed the measured gap by 0.3 eV on average.", "The remaining notes are on the crystal's structure and ground state.", "Nearly all the compounds of Ra from which the hull is built are copies of like elements' compounds, so a missing competing phase is likelier than usual.", "A partly filled 5f shell has several states in r²SCAN, and a calculation can end in one that is up to 0.1 eV per atom above the lowest, with another gap and another ranking of the magnetic orders.", "r²SCAN puts the filled 5f levels of plutonium too high and the empty ones too low, so the real gap may be much wider than r²SCAN's, as it was by 1.5 to 2 eV in our tests of three dioxides.", "r²SCAN can choose the wrong magnetic order, or give one to a crystal that really has none."], "caution": "Some of these results are doubtful; see the notes after them.", "structure": {"cell": {"a": 10.674, "b": 6.158, "c": 6.205, "beta": 125.22}, "sites": [["Ra", "4i", 0.25, 0, 0.7501], ["Ca", "2a", 0, 0, 0], ["Pu", "2d", 0, 0.5, 0.5], ["O", "4i", 0.2644, 0, 0.2276], ["O", "8j", 0.0179, 0.2643, 0.2822]], "relaxed_in": "r²SCAN", "starting_structure": "a guess, made by putting other elements into another crystal's structure, with its cell estimated from like compounds, by learned potentials and a fit to DFT's volumes"}, "values": {"refractive_index_at_long_wavelengths": 2.01, "electronic_permittivity": 4.03, "refractive_index_at_589_nm": 2.06, "refractive_index_at_589_nm_by_polarisation": {"perpendicular to the ab plane": 2.03, "along b": 2.07, "along a": 2.07}, "birefringence_at_long_wavelengths": 0.028, "birefringence_at_589_nm": 0.04, "abbe_number": 26, "onset_of_direct_absorption_at_1_per_μm_eV": 2.96, "onset_above_band_gap_eV": 0.15, "onset_of_direct_absorption_at_10_per_μm_eV": 4.27, "direct_absorption_at_589_nm_per_μm": 0, "efficiency_of_an_ideal_solar_cell_0.5_μm_thick_by_direct_absorption_percent": 2.7}, "ground_state": {"method": "r²SCAN", "program": "dft", "energy_above_hull_meV_per_atom": 0, "magnetic_order": "antiferromagnetic"}, "notes_on_the_results": {"notes": ["Every transition is moved up by 1.97 eV, which makes the least direct gap 2.83 eV, as in HSE06. That is also its band gap, to within 0.02 eV. The spectrum's run in the DFT code moved the transitions up by 1.85 eV, and our own script moved them from there to HSE06's direct gap, keeping their dipoles and finding the change in ε₁ by the Kramers–Kronig relation.", "The transition across r²SCAN's least direct gap is forbidden or nearly so: its Kane energy 2|p|²/m is under 0.01 eV. No transition at that point up to 3.0 eV higher has a mean Kane energy of 1 eV.", "Some polarisation reaches 1 per μm at 2.92 eV, but from 3.13 to 3.60 eV none does, and only at 4.24 eV do they all. The first polarisation lies along b and the last nearly perpendicular to the ab plane, 90° apart. In between, the strongest absorption falls back to 0.00 per μm, at 3.29 eV.", "Up to 10 eV, the mean ε₂, smoothed by 0.1 eV, has 7 peaks, of which the lowest in energy and the most prominent are 0.16 at 3.0 eV, 1.8 at 5.1 eV, 5.8 at 7.6 eV and 3.1 at 9.0 eV.", "The mean indices, the absorption, its onsets and the efficiency are from n and k averaged over the three principal polarisations, whose permittivities are the eigenvalues of the complex tensor. The electronic permittivity is the mean of those eigenvalues in the static limit, and so needn't be the mean index squared.", "Sunlight (AM1.5G) offers 3.0 mA/cm² above the band gap of 2.82 eV, of which a film 500 nm thick on a mirror, with no reflection at its front, absorbs 1.2. With only the radiative loss of a perfect absorber with that gap, a film's efficiency would be 2.7%. That is as uncertain as the absorption near the edge.", "The shift exceeds the gap that it corrects, so the strength of the absorption near the edge is uncertain. Where that absorption is strong, the index is uncertain too, even at long wavelengths. In a magnet one shift for all transitions is crude, and those within an ion's own shell, which colour many such crystals, are missing. With Pu, spin–orbit coupling could lower the edge by anything from almost nothing to about 1.2 eV, and no value from this spectrum is corrected for that. If p, d or f levels of Pu form a band edge, spin–orbit coupling mixes them, which can brighten a weak or forbidden transition, though not one that parity forbids, and can shrink the spread between polarisations. r²SCAN misplaces the f levels of Pu, so the transitions from or to them are unreliable.", "A weaker band lies below the main absorption, and the onset at 1 per μm may be either's.", "The HSE06 gap to which the spectrum is moved is itself unsure. Another state of the electrons lies only 0.7 meV per atom above the one that is taken, and has a gap of about 2.7 eV, so the shift hangs on a very small difference in energy.", "The remaining notes are on the crystal's structure and ground state.", "The crystal's relaxation began in space group P2_1/c with 20 atoms in the primitive cell, and ended within 0.03 Å of the higher symmetry of space group C2/m.", "The ground state's moments on plutonium are the spins alone, without the orbital moments that spin–orbit coupling brings. The real moments on plutonium, and their order, may be quite different, or they may vanish.", "Spin–orbit coupling takes the ground state's largest spin moment from 2.04 to 0.20 μB."]}, "run_times": {"this_property": ["HSE06 single point with band energies, 3 runs (20 atoms, 18 k-points, spin-polarised): from 6.7 min (bands at 2 k-points) to 11 min (bands at 5 k-points) on 32 vCPUs (Intel Xeon), summing to 27 min.", "PBEsol+U single point, 2 runs (20 atoms, 15 k-points, spin-polarised): 32 to 66 s each on 4 vCPUs (Intel Xeon).", "PBEsol+U search for the lowest filling of the orbitals (20 atoms, 15 k-points, spin-polarised, light settings): 8.2 min on 4 vCPUs (Intel Xeon).", "r²SCAN single point with independent-particle optics, 2 runs (20 atoms, 108 k-points, spin-polarised): 72 s (1 k-point for the optics, 81 empty bands) and 34 min (122 empty bands, k·p interpolation between the k-points) on 16 vCPUs (Intel Xeon).", "Together these used 24 vCPU-hours.", "Of these, the runs added for an absorption spectrum (methods run: r²SCAN) used 9.5 vCPU-hours.", "A calculation may also rest on runs that weren't added for it."]}}